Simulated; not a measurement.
{"formula": "Ti3Ni2Zn", "space_group": "P4/mmm", "property": "magnetic ground state among collinear orders", "method": {"name": "r²SCAN", "program": "dft", "known_error": "On metals of V to Ni other than oxides and halides in our tests, it told rightly whether a magnet has a net moment or is an antiferromagnet in 82 of 96, made strong magnets' net moments 14% too large on average, and gave moments to 13 of 22 that have no magnetic order. Its competing phases and elements may have used any of our builds. Put on one zero, their energies agreed within 0.13 meV per atom in nine of ten, but about one magnetic run in fifty ended in another state."}, "notes": ["The moments are spins alone, and a site's is that within a sphere whose radius is about 0.4 of its atom's shortest bond.", "A label such as Ti1 counts that element's sites, in the structure's order.", "Plain r²SCAN's moments in the antiferromagnetic metals that we tested were about right where the measured ones are large, but 1 to 2 μB too high where those are about 2 μB or less. Plain r²SCAN also gives moments, small or large, to many metals that have no magnetic order."], "caution": "Some of these results are doubtful; see the notes after them.", "values": {"magnetic_order": "antiferromagnetic", "kind_of_order_is_decided_in_this_method": true, "net_moment_μB_per_formula_unit": 0.0, "site_moments_μB": {"Ti1": [0.35, -0.35], "Ti2": [0.71, -0.71], "Ni": [0.46, -0.46]}, "list_of_orders": [{"order": "the ground state's order (spins opposed in none of the Ni–Ni pairs at 2.78 Å, none at 3.05 Å, all of the Ti2–Ti2 pairs at 3.30 Å and all of the Ni–Ni pairs at 6.34 Å)", "energy_meV_per_magnetic_atom": -6.8}, {"order": "spins opposed in all of the Ni–Ni pairs at 2.78 Å, none at 3.05 Å, all of the Ti2–Ti2 pairs at 3.30 Å and all of the Ni–Ni pairs at 6.34 Å (0.7 μB on only 2/3 of the Ti)", "energy_meV_per_magnetic_atom": -2.0}, {"order": "parallel spins", "energy_meV_per_magnetic_atom": 0}]}, "structure": {"cell": {"a": 3.05, "c": 9.12}, "sites": [["Ti", "1a", 0, 0, 0], ["Ti", "2g", 0, 0, 0.3191], ["Ni", "2h", 0.5, 0.5, 0.1524], ["Zn", "1d", 0.5, 0.5, 0.5]], "relaxed_in": "r²SCAN", "starting_structure": "a calculated one from the Alexandria database"}, "ground_state": {"method": "r²SCAN", "program": "dft", "energy_above_hull_meV_per_atom": 53}, "notes_on_the_results": {"notes": ["By their coarse meshes of k-points, the list's energies can be several meV off.", "Spins are parallel out to 3.05 Å, and opposed in all of the Ti2–Ti2 pairs at 3.30 Å and in none of the Ni–Ni pairs at 4.13 Å. That leaves out the Ti atoms with smaller moments.", "This is the lowest state found from 36 collinear starts. The list's distances and energies, per magnetic atom, are from rougher runs with fewer k-points, on one structure close to the final one. With the two compared states relaxed and with the full k-points, this state lies 4.7 meV per magnetic atom below parallel spins. The list leaves out further states, from +20 up. The atoms that count as magnetic here are 2/3 of the Ti and all of the Ni."]}}